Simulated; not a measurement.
{"formula": "LiAg2VO4", "space_group": "I-4", "property": "lattice thermal conductivity", "of": {"temperature_K": 600}, "method": {"name": "the phonons' Boltzmann equation by relaxation times, with three-phonon and isotope scattering, and wave-like tunnelling between branches, on forces from r²SCAN", "program": "The DFT code and phono3py 4.13, with our own scripts for the force constants", "known_error": "In our tests near 300 K, some in PBEsol, crystals that were too anharmonic for this method or had imaginary modes came out at 0.3 to 4 times the measured value."}, "notes": ["The crystal is taken as perfectly ordered, and any mixing of its elements on one kind of site, as in a solid solution, would usually lower the conductivity, and greatly if their masses differ widely.", "An element's sites are numbered in the order in which the structure lists them.", "Wavevectors q are in the reciprocal axes of the conventional cell.", "The remaining notes are on the crystal's structure and ground state.", "r²SCAN puts Cu's and Ag's filled d levels too high, so such a compound's gap is typically 0.8 to 1.5 eV too narrow, and can close."], "caution": "Some of these results are doubtful; see the notes after them.", "structure": {"cell": {"a": 4.959, "c": 8.542}, "sites": [["Li", "2a", 0, 0, 0], ["Ag", "2b", 0, 0, 0.5], ["Ag", "2c", 0, 0.5, 0.25], ["V", "2d", 0, 0.5, 0.75], ["O", "8g", 0.1636, 0.268, 0.866]], "relaxed_in": "r²SCAN", "starting_structure": "a calculated one from the Alexandria database"}, "values": {"conductivity_W_per_m_K": null}, "ground_state": {"method": "r²SCAN", "program": "dft", "energy_above_hull_meV_per_atom": 10, "magnetic_order": "none"}, "notes_on_the_results": {"notes": ["The conductivity isn't settled, since the fitted force constants give imaginary phonons, among them a long sound wave of 4i cm⁻¹ at q = (0, 0, 1/6) (in the Brillouin zone of I-4), moving the atoms mostly perpendicular to c, with 66% of its kinetic energy on Ag (33% on Ag1 and 32% on Ag2), 19% on O and 14% on V, which may be the fit's error or a real instability.", "With the imaginary modes simply left out, phono3py gives 0.81 W/(m K) at 600 K, as a mean over directions, with principal values from 0.65 to 0.90. That is by relaxation times and tunnelling, and without four-phonon scattering. It may be far off, and counts as no value. In our test in DFT, five real crystals with modes of up to 110i cm⁻¹ came out at 0.3 to 1.9 times their measured conductivities.", "A separate calculation of its harmonic spectrum, by frozen waves, found no imaginary mode at its own wavevectors."]}, "run_times": {"this_property": ["Drawing of randomly displaced supercells: 2 s on 4 vCPUs (Intel Xeon).", "r²SCAN single point, 158 runs: from 9 s (24 atoms, 16 k-points) to 45 s (40 atoms, 12 k-points) on 4 vCPUs (Intel Xeon), summing to 58 min.", "r²SCAN single point, 24 runs: from 5 s to 49 s (both of those: 40 atoms, 16 k-points) on 16 vCPUs, summing to 6.1 min.", "r²SCAN DFPT permittivity and Born charges with their ground state (8 atoms, 128 k-points, further k-points of its own for the field's response): 6 s on 16 vCPUs (AMD EPYC).", "phono3py, harmonic phonons, after a fit of force constants to given forces (8 atoms, 1,210 q-points): 45 s on 16 vCPUs (AMD EPYC).", "phono3py, phonon Boltzmann transport by relaxation times with three-phonon scattering, after a fit of force constants to given forces (8 atoms, 1,210 q-points): 2.1 min on 16 vCPUs (AMD EPYC).", "Together these used 6.3 vCPU-hours."]}}